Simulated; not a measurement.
{"formula": "SrEuH2I2", "space_group": "P4mm", "property": "band gap", "method": {"name": "HSE06, without phonons or spin–orbit coupling, but for the values that name the coupling", "program": "our DFT code", "known_error": "In our tests on three rock-salt chalcogenides of divalent europium, HSE06's gap was 1 to 1.5 eV narrower than the measured one, and we have no test on its other compounds."}, "notes": ["The least direct gap is taken within one spin.", "With divalent europium this gap depends on the code: VASP's is usually about 0.3 eV narrower than our DFT code's.", "That is with the moments along c, and is only an estimate, since a magnet's band edges may be other states in the two methods.", "The remaining notes are on the crystal's structure and ground state.", "r²SCAN can make the volume of a compound of divalent Eu 5% too small.", "r²SCAN puts europium's filled 4f states too high, so the real gap may be much wider than r²SCAN's.", "r²SCAN+rVV10 can choose the wrong magnetic order, or give one to a crystal that really has none."], "caution": "The crystal's structure or ground state is in some doubt; see the notes after the results.", "values": {"band_gap_eV": 2.75, "gap_type": "indirect", "valence_top_at": "X", "conduction_bottom_at": "M", "least_direct_gap_eV": 2.87, "least_direct_gap_at": "M", "band_gap_with_spin_orbit_eV": 2.48}, "structure": {"cell": {"a": 4.253, "c": 8.378}, "sites": [["Sr", "1a", 0, 0, 0], ["Eu", "1b", 0.5, 0.5, 0.3061], ["H", "2c", 0.5, 0, 0.1563], ["I", "1a", 0, 0, 0.4805], ["I", "1b", 0.5, 0.5, 0.8199]], "relaxed_in": "r²SCAN+rVV10", "starting_structure": "a calculated one from the Open Quantum Materials Database"}, "ground_state": {"method": "r²SCAN+rVV10", "program": "our DFT code", "energy_above_hull_meV_per_atom": 3, "band_gap_eV": 0.88, "band_gap_with_spin_orbit_eV": 0.61, "magnetic_order": "ferromagnetic", "kind_of_order_is_decided_in_this_method": false}, "notes_on_the_results": {"notes": ["Both edges belong to the majority spin.", "The gap with spin–orbit coupling is HSE06's, less the 0.27 eV that the coupling takes from the gap in r²SCAN+rVV10 on this structure.", "The remaining notes are on the crystal's structure and ground state.", "The magnetic order is undecided, since the lowest states are too close to rank with confidence.", "The gap depends on the order: in r²SCAN+rVV10 and on the same k-points, another state, with opposed spins and no net moment, has a gap that is 0.21 eV wider."]}, "run_times": {"this_property": ["Our DFT code, HSE06 single point with band energies (6 atoms, 75 k-points, bands at 7 k-points, spin-polarised): 34 s on 16 vCPUs (Intel Xeon)."]}}